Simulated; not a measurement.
{"formula": "AgMn3(CO3)4", "space_group": "R32", "property": "magnetic moments under pressure", "method": {"name": "r²SCAN+U (U = 1.7 eV on Mn), from cells of slightly less and more volume with the shape and atoms relaxed, at 0 K", "program": "dft", "known_error": "In our tests of r²SCAN on three strongly magnetic metals, the net moment's fall with pressure was within 12% of the measured one in two of them, but three times too small in YFe₂, and in 29 crystals whose d ln m/d ln V was 1 or more, another meta-GGA found no magnetic order in half, and typically differed by a factor of two in the rest."}, "notes": ["The remaining notes are on the crystal's structure and ground state.", "r²SCAN+U can choose the wrong magnetic order, or give one to a crystal that really has none."], "caution": "The crystal's structure or ground state is in some doubt; see the notes after the results.", "structure": {"cell": {"a": 9.689, "c": 7.974}, "sites": [["Ag", "3a", 0, 0, 0], ["Mn", "9d", 0.5355, 0, 0], ["C", "3b", 0, 0, 0.5], ["C", "9e", 0.4629, 0, 0.5], ["O", "9e", 0.5969, 0, 0.5], ["O", "9e", 0.8676, 0, 0.5], ["O", "18f", 0.0008, 0.2019, 0.8085]], "relaxed_in": "r²SCAN+U (U = 1.7 eV on Mn)", "starting_structure": "a calculated one from the Alexandria database"}, "values": {"log_moment_slope_with_log_volume": 0.16, "hydrostatic_bulk_modulus_GPa": 94.8}, "ground_state": {"method": "r²SCAN+U", "program": "dft", "energy_above_hull_meV_per_atom": 14, "magnetic_order": "ferromagnetic"}, "notes_on_the_results": {"notes": ["With 2% less and more volume (steps of 0.02 in ln V), and the shape and atoms relaxed, in the same magnetic order, the pressure changes by +1.99 and −1.80 GPa, which is a bulk modulus of 94.8 GPa. Each 1% of volume changes a by 0.16% and c by 0.68%.", "The integral of the spin density's size, which is 0.72 μB per atom, changes by −0.31% when squeezed and by +0.33% when stretched, so d ln m/d ln V is 0.16. The net moment doesn't change.", "The remaining notes are on the crystal's structure and ground state.", "The ground state's Fermi level lies about 0.3 eV below a gap of about 3.3 eV, with 1 hole between them for every 20 atoms. A functional without exact exchange, or a high symmetry, can spread out a carrier that the real crystal traps.", "The crystal comes out as a metal with its U, which suits insulators: a U favours moments, and an order of charges or orbitals that would open a gap can be missed."]}, "run_times": {"this_property": ["r²SCAN+U relaxation in a fixed cell, 5 runs (20 atoms, 448 k-points, spin-polarised): from 35 s (2 steps) to 86 s (7 steps) on 16 vCPUs (AMD EPYC), summing to 4.5 min."]}}